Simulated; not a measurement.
{"formula": "Pd4Si", "space_group": "P4/nbm", "property": "Bader charges", "method": {"name": "r²SCAN, with Bader's analysis of the density", "program": "our DFT code", "known_error": "In our tests on over 100 crystals, our DFT code's and VASP's mean charges of an element differed by 0.01 e in the median, and by about 0.3 e at most, in perchlorates, where our DFT code's match a calculation with all the electrons."}, "notes": ["A Bader charge is not an oxidation state: in a salt it's usually smaller, and in an alloy it also counts how the atoms share the space.", "Our own script averages the atoms' charges, and gives any maximum of the density on a bond between two like atoms of a non-metal or metalloid to those atoms.", "Electrons between the atoms, as in an electride, count as an atom's unless the density has a maximum there."], "caution": "The crystal's structure or ground state is in some doubt; see the notes after the results.", "values": {"mean_charges_e": {"Pd": -0.29, "Si": 1.14}, "mean_basin_volumes_Å3": {"Pd": 16.5, "Si": 9.2}}, "structure": {"origin_choice": 2, "cell": {"a": 5.548, "c": 4.88}, "sites": [["Pd", "8m", 0.0788, 0.9212, 0.2586], ["Si", "2a", 0.25, 0.25, 0]], "relaxed_in": "r²SCAN", "starting_structure": "a calculated one from the Open Quantum Materials Database"}, "ground_state": {"method": "r²SCAN", "program": "our DFT code", "energy_above_hull_meV_per_atom": 39, "magnetic_order": "none"}, "notes_on_the_results": {"notes": ["The remaining notes are on the crystal's structure and ground state.", "Another structure of this formula, one from Alexandria in space group Cmmm, lies 18 meV per atom below the crystal."]}, "run_times": {"this_property": ["Our DFT code, r²SCAN single point with Bader charges (10 atoms, 588 k-points): 32 s on 4 vCPUs (AMD EPYC)."]}}